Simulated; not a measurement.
{"title": "A matched pair for the selective deposition of HfO₂: HfCl₄, with nPrCOOH as the inhibitor, on Cu(111) and on HfO₂", "precursor": "HfCl₄ [hafnium tetrachloride]", "inhibitor": "nPrCOOH [butanoic acid]", "co-reactant": "H₂O [water]", "series": ["Selective deposition: HfCl₄ [hafnium tetrachloride], after each inhibitor, on two surfaces. The first is bare Cu(111), and the second is amorphous HfO₂ with 6.7 OH per nm²"], "method": "Plane-wave PAW DFT, on periodic slabs. Learned potentials quenched any glass and proposed the poses and paths, and r²SCAN+rVV10 refined the lowest, so it gives the structures, bond lengths and charges. The other functionals' energies are single points on those structures, with hybrids only where the slab has a gap. A lower pose or path may exist, and only a few sorts of first reaction were searched. On a layer those were up to three sorts at what is left of the surface, and one attack on the inhibitor.", "known_errors": "Such calculations failed our test of whether they predict a measured selectivity. A kinetic rule, which we fixed beforehand, turned their energies into a call of growth on one surface, on the other, or with no selectivity. It was right for 22 of 50 published cases (44%), where always saying “no selectivity” is right for 25. Of the 25 selective cases it got 6 and had 3 backwards, and it called 9 of the other 25 selective. Where all the functionals agreed it was right for 19 of 38. On 24 further cases it got 11, as does that same guess. This tests the slabs, the energies and that rule together, and says nothing of any one energy's accuracy. The simpler comparisons of rates that are given here weren't tested themselves, and neither they nor the methods' agreement should be read as a forecast of whether or where a film grows. Each surface is one small, ideal patch, which is taken to stay as it is. A rate is that of the most reactive site that was found, however scarce, so a face with few such sites can seem as reactive as one with many. Steps, grain boundaries, dirt, later reactions, the precursor's decomposition in the gas and the growth of nuclei are left out, so a ratio of first steps' rates isn't a film's selectivity. This method's transition states missed our check against measurements: r²SCAN+rVV10 put 18 of 19, mostly of small molecules on silicon and metals, lower against the gas than experiments do, and was off by 0.38 eV on average (76% of their mean size, or 3.7 decades in a rate at 250 °C), and rev-vdW-DF2 by 0.30 eV (59%). A second check judged r²SCAN+rVV10's mean errors by pass marks that we fixed beforehand. Its measurements are mostly of small molecules, and its desorptions mostly of weakly bound ones, near 200 K. The 55 free-energy barriers to desorption from metals were 22% off, mostly too high, which passes, but is no better than guessing one value for all (rev-vdW-DF2 was 30% off, mostly too low, and misses). Without Au and Ag r²SCAN+rVV10's error is 32%, which would miss. The 31 on bare oxides and graphite were 18% off, which passes (rev-vdW-DF2 was 29% off, and misses). The 20 prefactors of desorption were 1.5 decades off, mostly too high, which only just passes, but is no better than guessing one value for all. The 16 free-energy barriers to a first reaction on metals were 26% off, mostly too low, which misses (rev-vdW-DF2 was 26% off, mostly too low, and misses). The 14 free-energy barriers to a layer's decomposition on metals were 51% off, mostly too high, which misses, and is no better than guessing one value for all (rev-vdW-DF2 was 50% off, and misses). The worst was four times too high, in a perfect layer that left its fragments no free site, and 3 more layers gave no value. The 10 chances that a precursor reacts at a collision were 4.2 decades off, too high in 8, which misses, and is no better than guessing one value for all (rev-vdW-DF2 was 4.0 decades off, too high in 8, and misses). About half of those references are our estimates from the dose that saturates a face, whereas the calculation is for its best site. The 12 chances that H₂ or CH₄ reacts at a collision with a metal were 1.6 decades off, too high in 12, which passes (rev-vdW-DF2 was 1.0 decades off, too high in 10, and passes). The 43 full layers' densities were 27% off, which misses. On metals the outcome was right for 42 of 43 molecules that react on heating, and 18 of 27 that leave whole, which misses. Another 5 of its slowest cases hadn't ended. No rate was checked for a precursor of Mo, Ru or Hf, on a native oxide, or for any precursor on a layer.", "definitions": "Energies are electronic ones, in eV, with no zero-point term. A binding energy, a top and a reaction energy count from the surface and the molecule apart, and are negative where they lie lower. A reaction's top is its highest saddle, or what stands in for one, and its products may lie higher still. Its barrier is that top above the whole molecule's bound state, as it's given. No barrier was searched between that state and the gas or a path's start, so the desorption barrier is taken as the binding's size. A reaction's values are those of the site where its path was followed, and its product may lie lower at another. A table of the fastest reaction's rates takes each method's own fastest at each temperature. But on a layer each reaction's way in from the gas was followed too, and gives the top where it's the harder step. A layer's loss counts from the intact layer, with any co-reactant apart. It's that of one of the better-held molecules, so a weaker one may go sooner, and the last ones later. A method that has no value for it is given r²SCAN+rVV10's in the fates. Those and the uptakes are a freshly dosed layer's, before any co-reactant. A star marks what is bound to the surface, and ·H a molecule or ligand that has taken up a hydrogen.", "rates": {"about": "Rates are by transition-state theory, from each named method's energies on r²SCAN+rVV10's structures, with a value for each temperature. The spread is the range of the methods' logarithms. rev-vdW-DF2 and optB88-vdW are close kin, so their agreement shows little. Gases are ideal, with their translation, rigid rotation, symmetry number and spin. Calculated vibrations are r²SCAN+rVV10's harmonic ones, of the whole molecule and of the surface's light atoms that it engages. A small imaginary one counts as real, and any under 50 cm⁻¹ is raised to that. Vibrations from the clean face are r²SCAN+rVV10's harmonic ones for the same sort of state without the inhibitor, so they leave out any entropy that crowding takes. Estimated vibrations come from a rule of ours, which turns a gas's rigid motions into soft vibrations and is fitted to calculated ones, so their prefactors are only typical ones. On 919 calculated states, most of them outside that fit, it misses the free energy's thermal part by 12% on average (about 13-fold in a rate at 280 °C), and by far more with bulky ligands, so it's shifted to match a like calculated state where there is one. Every site is taken to cover 0.2 nm², to match the calculated one, to ignore its neighbours and to trap each molecule that strikes it while it's empty. Desorption follows from that by detailed balance. “At once” marks a constant over kT/h, about 10¹³ s⁻¹, where this theory fails and no spread is given. A reaction's rate is how fast an unreacted site is converted for good, if that were its only reaction. A product can fall back until its by-product leaves, or until a further step uses it up, which is assumed to take a second. Only the time that a site spends unreacted is counted, so a rate can exceed that step's. A reaction with no barrier, whose product lies below the bound molecule, is taken straight from the gas, with no wait as that molecule, so its rate is an upper limit. A layer's group that leaves as a molecule counts as lost only once it's in the gas. An H atom that splits off an arriving molecule on a metal is assumed not to return. The rate includes the wait for a molecule, so it can't exceed the collisions, and methods that all reach that limit may still differ on the barrier. Tunnelling, other conformers and a weakly bound molecule's free gliding are left out, so the spread isn't the whole error. These are single steps on an ideal face, and not rates of growth.", "celsius": [150, 250, 350], "pressures_Pa": {"precursor": 10, "inhibitor": 100, "co-reactant": 100}}, "surfaces": {"Cu(111)": {"is": "bare Cu(111)", "work_function_eV": {"r²SCAN+rVV10": 4.93}}, "HfO₂": {"is": "amorphous HfO₂ with 6.7 OH per nm²", "note": "This is one patch of 1.2 nm² of one glass, whose sites differ from each other and from other patches'.", "slab's_band_edges_from_the_vacuum_eV": {"r²SCAN+rVV10": {"highest_filled": -5.69, "lowest_empty": -1.4}, "HSE06-D3(BJ)": {"highest_filled": -6.39, "lowest_empty": -1.07}}}}, "precursor_on_the_clean_surfaces": {"Cu(111)": {"cell": "0.88 nm², 64 atoms before the gas, 4×4 k-points and 510 eV", "whole_molecule": {"held_by": "4 bonds between its Hf and the face's Cu and 3 bonds between its Cl and the face's Cu", "shortest_distances_Å": {"its Hf to the face's Cu": 2.51, "its Cl to the face's Cu": 2.43}, "its_most_stretched_bond": "Hf–Cl, by 8%", "bader_charge_of_the_bound_molecule_e": -0.3, "binding_energy_eV": {"r²SCAN+rVV10": -1.24, "rev-vdW-DF2": -0.72, "optB88-vdW": -0.78, "spread": "0.52 eV (42%)"}, "vibrations": "calculated", "desorption": {"log10_prefactor_per_second_at_250_C": 16.5, "log10_rate_constant_per_second": {"r²SCAN+rVV10": [3.0, 5.6, 7.4], "rev-vdW-DF2": [9.2, 10.6, 11.6], "optB88-vdW": [8.5, 10.1, 11.1], "spread": [6.2, 5.0, 4.2]}}}, "fastest_reaction_by_r²SCAN+rVV10_at_250_C": {"equation": "HfCl₄ → HfCl₃* + Cl*", "doubts": ["Some of these results are doubtful; see the notes after them."], "sort": "scission of its Hf–Cl bond", "lengths_at_its_top_Å": {"Hf–Cl, parting": 2.95}, "bader_charge_of_the_gas's_atoms_at_its_end_e": -0.21, "reaction_energy_eV": {"r²SCAN+rVV10": -1.19, "rev-vdW-DF2": -0.71, "optB88-vdW": -0.77, "spread": "0.48 eV (40%)"}, "vibrations": "calculated", "log10_prefactor_per_second_at_250_C": 12.8, "notes_on_the_results": {"doubts": ["By r²SCAN+rVV10 at 250 °C its product mostly falls back, so its rate rests on the assumed further step, and would be higher if that is quicker, as when its parts move apart on the metal or one of them desorbs."]}}}, "HfO₂": {"cell": "1.19 nm², 105 atoms before the gas, 1×1 k-points and 540 eV", "whole_molecule": {"held_by": "2 bonds between its Hf and the face's O, 1 bond between its Cl and the face's Hf and 2 hydrogen bonds between its Cl and the face's H", "shortest_distances_Å": {"its Hf to the face's O": 2.13, "its Cl to the face's Hf": 2.75, "its Cl to the face's H": 2.24}, "its_most_stretched_bond": "Hf–Cl, by 9%", "bader_charge_of_the_bound_molecule_e": -0.12, "binding_energy_eV": {"r²SCAN+rVV10": -2.85, "rev-vdW-DF2": -2.36, "optB88-vdW": -2.59, "HSE06-D3(BJ)": -3.03, "ωB97M-V": -3.01, "spread": "0.67 eV (24%)"}, "vibrations": "calculated", "desorption": {"log10_prefactor_per_second_at_250_C": 17.6, "log10_rate_constant_per_second": {"r²SCAN+rVV10": [-15.0, -8.7, -4.5], "rev-vdW-DF2": [-9.2, -4.1, -0.6], "optB88-vdW": [-11.9, -6.3, -2.5], "HSE06-D3(BJ)": [-17.2, -10.5, -6.0], "ωB97M-V": [-16.9, -10.3, -5.9], "spread": [8.0, 6.4]}}}, "fastest_reaction_by_r²SCAN+rVV10_at_250_C": {"equation": "O–H* + HfCl₄ → O–HfCl₃* + HCl", "sort": "exchange of its Cl with the face's O–H", "lengths_at_its_top_Å": {"O–H, parting": 1.39, "H–Cl, forming": 1.43, "Hf–O, forming": 1.88}, "reaction_energy_with_the_by_product_in_the_gas_eV": {"r²SCAN+rVV10": -1.53, "rev-vdW-DF2": -1.23, "optB88-vdW": -1.38, "HSE06-D3(BJ)": -1.68, "ωB97M-V": -1.65, "spread": "0.45 eV (29%)"}, "desorption_barrier_of_the_by_product_eV": {"r²SCAN+rVV10": 0.39, "rev-vdW-DF2": 0.37, "optB88-vdW": 0.41, "HSE06-D3(BJ)": 0.42, "ωB97M-V": 0.34, "spread": "0.08 eV (21%)"}, "vibrations": "calculated", "log10_prefactor_per_second_at_250_C": 12.5}, "other_reactions": [{"equation": "HfCl₄ → HfCl₃* + Cl*", "r²SCAN+rVV10": {"reaction_energy_eV": -2.65}, "notes_on_the_results": {"doubts": ["At 250 °C its product mostly falls back."]}}]}}, "inhibitor_on_the_clean_surfaces": {"Cu(111)": {"cell": "0.88 nm², 64 atoms before the gas, 4×4 k-points and 540 eV", "whole_molecule": {"held_by": "1 bond between its O and the face's Cu", "shortest_distances_Å": {"its O to the face's Cu": 2.07}, "bader_charge_of_the_bound_molecule_e": -0.05, "binding_energy_eV": {"r²SCAN+rVV10": -0.82, "rev-vdW-DF2": -0.58, "optB88-vdW": -0.69, "spread": "0.24 eV (29%)"}, "vibrations": "calculated", "desorption": {"log10_prefactor_per_second_at_250_C": 16.8, "log10_rate_constant_per_second": {"r²SCAN+rVV10": [7.9, 9.7, 10.8], "rev-vdW-DF2": [10.8, 11.9, 12.7], "optB88-vdW": [9.5, 10.9, 11.9], "spread": [2.9, 2.2, 1.9]}}}, "fastest_reaction_by_r²SCAN+rVV10_at_250_C": {"equation": "nPrCOOH → C₄H₇O₂* + H*, by O–H scission", "doubts": ["Some of these results are doubtful; see the notes after them."], "sort": "scission of its O–H bond", "lengths_at_its_top_Å": {"O–H, parting": 1.47}, "bader_charge_of_the_gas's_atoms_at_its_end_e": -0.96, "reaction_energy_eV": {"r²SCAN+rVV10": -1.3, "rev-vdW-DF2": -0.83, "optB88-vdW": -0.94, "spread": "0.47 eV (36%)"}, "vibrations": "calculated", "log10_prefactor_per_second_at_250_C": 12.8, "notes_on_the_results": {"doubts": ["By r²SCAN+rVV10 at 250 °C its H could return within a second, so its rate holds only if that H is carried off.", "Its reaction energy is that of a lower form of the product, to which no way was calculated."]}}, "other_reactions": [{"equation": "nPrCOOH → C₄H₇O₂* + H*, by C–H scission", "doubts": ["Some of these results are doubtful; see the notes after them."], "r²SCAN+rVV10": {"reaction_energy_eV": -0.32}, "notes_on_the_results": {"doubts": ["Its reaction energy is that of a lower form of the product, to which no way was calculated."]}}]}, "HfO₂": {"cell": "1.19 nm², 105 atoms before the gas, 1×1 k-points and 540 eV", "whole_molecule": {"held_by": "1 bond between its O and the face's Hf and 1 hydrogen bond between its H and the face's O", "shortest_distances_Å": {"its O to the face's Hf": 2.34, "its H to the face's O": 1.56}, "its_most_stretched_bond": "O–H, by 6%", "bader_charge_of_the_bound_molecule_e": -0.04, "binding_energy_eV": {"r²SCAN+rVV10": -1.59, "rev-vdW-DF2": -1.33, "optB88-vdW": -1.56, "HSE06-D3(BJ)": -1.6, "ωB97M-V": -1.61, "spread": "0.28 eV (18%)"}, "vibrations": "calculated", "desorption": {"log10_prefactor_per_second_at_250_C": 18.4, "log10_rate_constant_per_second": {"r²SCAN+rVV10": [0.3, 3.8, 6.1], "rev-vdW-DF2": [3.4, 6.3, 8.2], "optB88-vdW": [0.7, 4.1, 6.4], "HSE06-D3(BJ)": [0.3, 3.7, 6.1], "ωB97M-V": [0.0, 3.6, 6.0], "spread": [3.4, 2.7, 2.2]}}}, "fastest_reaction_by_r²SCAN+rVV10_at_250_C": {"equation": "OH* + nPrCOOH → C₄H₇O₂* + H₂O (one of its paths)", "sort": "condensation of its O–H with the face's O–H group", "lengths_at_its_top_Å": {"O–H, parting": 1.16, "H–O, forming": 1.25, "Hf–O, forming": 2.23}, "reaction_energy_with_the_by_product_in_the_gas_eV": {"r²SCAN+rVV10": -0.79, "rev-vdW-DF2": -0.65, "optB88-vdW": -0.81, "HSE06-D3(BJ)": -0.81, "ωB97M-V": -0.81, "spread": "0.16 eV (20%)"}, "desorption_barrier_of_the_by_product_eV": {"r²SCAN+rVV10": 0.65, "rev-vdW-DF2": 0.52, "optB88-vdW": 0.56, "HSE06-D3(BJ)": 0.63, "ωB97M-V": 0.56, "spread": "0.13 eV (20%)"}, "vibrations": "calculated and estimated", "log10_prefactor_per_second_at_250_C": 13.0}, "other_reactions": [{"equation": "nPrCOOH → C₄H₇O₂* + H*, by O–H scission", "r²SCAN+rVV10": {"reaction_energy_eV": -1.73}, "notes_on_the_results": {"doubts": ["No barrier was found.", "At 250 °C its product mostly falls back."]}}, {"equation": "OH* + nPrCOOH → C₄H₇O₂* + H₂O (one of its paths)", "r²SCAN+rVV10": {"reaction_energy_with_the_by_product_in_the_gas_eV": -0.45}, "notes_on_the_results": {"doubts": ["No barrier was found."]}}]}}, "inhibitor_layers": {"Cu(111)": {"form": "a layer of C₄H₇O₂ from nPrCOOH, held by O–Cu bonds (nPrCOOH → C₄H₇O₂* + ½ H₂)", "molecules_in_the_cell": 9, "molecules_per_nm2": 6.1, "height_Å": 6.7, "bonds_to_the_face": {"O–Cu": {"for_each_molecule": 2.4, "mean_Å": 2.04}}, "share_of_the_face_hidden_from_above": 1.0, "widest_opening_from_above_Å": 0.2, "widest_opening_with_one_missing_Å": 2.0, "energy_of_adding_the_first_eV": {"r²SCAN+rVV10": -0.94, "rev-vdW-DF2": -0.63, "optB88-vdW": -0.78, "spread": "0.31 eV (33%)"}, "loss_by_heat": {"equation": "C₄H₇O₂* → C₄H₇O* + O*", "doubts": ["An acid's layer on a metal may also decompose by C–H scission, which wasn't searched, and so may go far sooner than this.", "Some of these results are doubtful; see the notes after them."], "reaction_energy_eV": {"r²SCAN+rVV10": 1.77, "rev-vdW-DF2": 1.84, "optB88-vdW": 1.86, "spread": "0.09 eV (5%)"}, "vibrations": "calculated and estimated", "log10_rate_of_crossing_its_top_per_molecule_per_second": {"r²SCAN+rVV10": [-12.6, -7.7, -4.3], "rev-vdW-DF2": [-12.4, -7.5, -4.2], "optB88-vdW": [-12.5, -7.6, -4.2], "spread": [0.2, 0.2, 0.1]}, "notes_on_the_results": {"doubts": ["By r²SCAN+rVV10 at 250 °C its product mostly falls back, so its rate of crossing is an upper limit on its decomposing by this path.", "In C₄H₇O₂* → C₄H₇O* + O* nothing was followed to the gas. Its products lie where the path ended, which may be far above their lowest places. So the molecule may decompose nearly as fast as it crosses that top."]}}, "loss_by_H₂O": {"equation": "C₄H₇O₂* + H₂O → nPrCOOH + OH*", "doubts": ["Some of these results are doubtful; see the notes after them."], "reaction_energy_with_the_by_product_in_the_gas_eV": {"r²SCAN+rVV10": 0.94, "rev-vdW-DF2": 0.73, "optB88-vdW": 0.97, "spread": "0.24 eV (26%)"}, "the_same_with_the_product_settled_to_a_lower_form_which_the_rates_do_not_use_eV": {"r²SCAN+rVV10": 0.47, "rev-vdW-DF2": 0.22, "optB88-vdW": 0.45, "spread": "0.25 eV (53%)"}, "vibrations": "calculated", "log10_rate_per_molecule_per_second": {"r²SCAN+rVV10": [-3.3, -2.0, -1.4], "rev-vdW-DF2": [-3.6, -2.5, -1.8], "optB88-vdW": [-3.6, -2.4, -1.6], "spread": [0.3, 0.5, 0.4]}, "notes_on_the_results": {"doubts": ["A stretch of its way has no located saddle, and a higher one may lie there.", "A path with a saddle 0.20 eV lower was passed over, for its poorer product or its other stages.", "This is of H₂O's binding. The face has rearranged under the bound molecule, in that 1 of its Cu–O bonds parted. The binding includes that, and no barrier to it was searched for."]}}}, "HfO₂": {"form": "a layer of C₄H₇O₂ from nPrCOOH, held by O–Hf bonds, in place of some of the face's OH (nPrCOOH + OH* → C₄H₇O₂* + H₂O)", "molecules_in_the_cell": 6, "molecules_per_nm2": 5.0, "height_Å": 4.4, "bonds_to_the_face": {"O–Hf": {"for_each_molecule": 2.2, "mean_Å": 2.21}, "C–Hf": {"for_each_molecule": 0.2, "mean_Å": 2.71}}, "share_of_the_face_hidden_from_above": 0.97, "widest_opening_from_above_Å": 0.7, "widest_opening_with_one_missing_Å": 3.1, "face's_protons_left_in_the_cell": {"O–H": 2}, "energy_of_adding_the_first_eV": {"r²SCAN+rVV10": -0.86, "rev-vdW-DF2": -0.7, "optB88-vdW": -0.86, "HSE06-D3(BJ)": -0.89, "ωB97M-V": -0.9, "spread": "0.20 eV (23%)"}, "loss_by_heat": {"equation": "C₄H₇O₂* + H* → nPrCOOH", "doubts": ["The step C₄H₇O₂* + H* → nPrCOOH uses up a cell's 2 remaining acidic H, so by itself it can take at most 2 of its 6 molecules, and only thins the layer.", "The step C₄H₇O₂* + H* → C₃H₈ + CO₂* uses up a cell's 2 remaining acidic H, so by itself it can take at most 2 of its 6 molecules, and only thins the layer.", "Some of these results are doubtful; see the notes after them."], "note": "In r²SCAN+rVV10 its top is crossed far faster than this, and the rate is set by the escape of what leaves.", "reaction_energy_with_the_by_product_adsorbed_eV": {"r²SCAN+rVV10": 1.4, "rev-vdW-DF2": 1.29, "optB88-vdW": 1.3, "HSE06-D3(BJ)": 1.46, "ωB97M-V": 1.47, "spread": "0.18 eV (13%)"}, "reaction_energy_with_the_by_product_in_the_gas_eV": {"r²SCAN+rVV10": 2.61, "rev-vdW-DF2": 2.27, "optB88-vdW": 2.64, "HSE06-D3(BJ)": 2.59, "ωB97M-V": 2.78, "spread": "0.51 eV (20%)"}, "vibrations": "calculated", "log10_rate_per_molecule_per_second": {"r²SCAN+rVV10": [-11.0, -5.2, -1.3], "rev-vdW-DF2": [-7.0, -2.0, 1.4], "optB88-vdW": [-11.4, -5.6, -1.6], "HSE06-D3(BJ)": [-10.9, -5.1, -1.2], "ωB97M-V": [-13.1, -6.9, -2.7], "spread": [6.1, 4.9, 4.1]}, "notes_on_the_results": {"doubts": ["The layer is crowded, in that its weakest molecule gains 0.7 eV less than a lone one in r²SCAN+rVV10. Any one molecule's loss can relieve that, so a fast loss may only thin the layer."]}}}}, "precursor_on_a_full_layer": {"Cu(111)": {"cell": "1.48 nm², with 225 atoms in the slab and its layer, 2×2 k-points and a cutoff of 540 eV", "not_searched": ["The products of scission of its Hf–Cl bond didn't keep their bonds as DFT relaxed them."], "whole_molecule": {"held_by": "no bond or hydrogen bond, going by distances", "shortest_distances_Å": {"its Hf to an inhibitor's H": 3.23}, "height_of_its_Hf_above_the_undisturbed_layer's_highest_heavy_atom_Å": 3.1, "bader_charge_of_the_bound_molecule_e": 0.01, "binding_energy_eV": {"r²SCAN+rVV10": -0.36, "rev-vdW-DF2": -0.33, "optB88-vdW": -0.5, "spread": "0.17 eV (47%)"}, "vibrations": "estimated", "desorption": {"log10_rate_constant_per_second": {"r²SCAN+rVV10": ["at once", "at once", "at once"], "rev-vdW-DF2": ["at once", "at once", "at once"], "optB88-vdW": [11.8, 12.7, "at once"]}}}}, "HfO₂": {"cell": "1.19 nm², with 171 atoms in the slab and its layer, 1×1 k-points and a cutoff of 540 eV", "whole_molecule": {"held_by": "no bond or hydrogen bond, going by distances", "shortest_distances_Å": {"its Cl to an inhibitor's H": 2.82}, "height_of_its_Hf_above_the_undisturbed_layer's_highest_heavy_atom_Å": 1.0, "bader_charge_of_the_bound_molecule_e": 0.01, "binding_energy_eV": {"r²SCAN+rVV10": -0.46, "rev-vdW-DF2": -0.41, "optB88-vdW": -0.63, "HSE06-D3(BJ)": -0.55, "ωB97M-V": -0.53, "spread": "0.22 eV (48%)"}, "vibrations": "estimated", "desorption": {"log10_rate_constant_per_second": {"r²SCAN+rVV10": [12.3, "at once", "at once"], "rev-vdW-DF2": [12.9, "at once", "at once"], "optB88-vdW": [10.3, 11.5, 12.3], "HSE06-D3(BJ)": [11.2, 12.3, 12.9], "ωB97M-V": [11.4, 12.4, 13.1], "spread": [2.6, null, null]}}}, "other_reactions": [{"equation": "[C₄H₇O₂]* + HfCl₄ → Cl* + [C₄H₇O₂]HfCl₃*, where the inhibitor's group is in square brackets", "doubts": ["Some of these results are doubtful; see the notes after them."], "notes_on_the_results": {"doubts": ["At 250 °C its product mostly falls back.", "Its saddle wasn't followed down to the reactants and the products.", "Other bonds changed too, or an inhibitor was pushed up, and the energies include that."]}}]}}, "precursor_on_a_layer_with_one_molecule_missing": {"Cu(111)": {"cell": "1.48 nm², with 212 atoms in the slab and its layer, 2×2 k-points and a cutoff of 540 eV", "doubts": ["Some of these results are doubtful; see the notes after them."], "whole_molecule": {"held_by": "no bond or hydrogen bond, going by distances", "shortest_distances_Å": {"its Hf to an inhibitor's H": 2.93}, "height_of_its_Hf_above_the_undisturbed_layer's_highest_heavy_atom_Å": 2.7, "bader_charge_of_the_bound_molecule_e": 0.0, "binding_energy_eV": {"r²SCAN+rVV10": -0.35, "rev-vdW-DF2": -0.29, "optB88-vdW": -0.46, "spread": "0.17 eV (49%)"}, "vibrations": "estimated", "desorption": {"log10_rate_constant_per_second": {"r²SCAN+rVV10": ["at once", "at once", "at once"], "rev-vdW-DF2": ["at once", "at once", "at once"], "optB88-vdW": [12.3, "at once", "at once"]}}}, "notes_on_the_results": {"doubts": ["The whole precursor also has a lower state between the inhibitors. In r²SCAN+rVV10 it lies at -1.76 eV from the gas, and a held structure on that way in at +0.31. The rates don't wait in it, and so may be too high where it's cool."]}}}, "comparison": {"about": "These are calculated steps on ideal slabs, and no forecast of whether or where a film grows, even where the methods agree. A rule that we built on such steps called 22 of 50 published cases of selective deposition rightly (44%), where always saying “no selectivity” gets 25. What follows comes from the same states as the rates above. The precursor's uptake is how often an empty site gains it for at least a second. Where the bound molecule stays that long, every collision is assumed to count, less any that a calculated saddle before that state turns back. Otherwise it's the collisions times the chance of its likeliest reaction that leaves its central atom there. It has a range where a product can fall back or carry that atom off, or where the whole molecule, if it ignored its neighbours, would fill most sites but leaves within a second, as the further step that uses that state up takes a second or no time. Where r²SCAN+rVV10 has a by-product leave within that second, its calculated exit is the further step, and gives no range. By our own criterion the inhibitor stays where a lone molecule takes the layer's form within 100 s at 100 Pa, and then can't return to the gas within a second. A form that loses an H to a metal, or an acidic one to a bare metallic nitride's N or a metal's adsorbed O (whose hop to the metal is assumed), stays instead unless it's over 0.2 eV uphill in free energy, with that H adsorbed or gone as H₂ at 0.1 Pa, and always where we lack the H's energy. The layer is then taken to be complete, unless heat removes one of its molecules, or takes one over the top of a scission on a metal (other than a β hydrogen's), within a second, which may only thin it, and the precursor then has no rate. Nor has it where a form that wouldn't last crosses such a top, or loses one of two fragments other than H, sooner than it returns to the gas. Otherwise, where no form stays the surface is taken to be clean, though a few molecules may still break there, and where only another form does, whose layer wasn't calculated, the precursor has no rate. A layer is full by our own cut-off on what a further molecule gains, and a missing molecule's site is as it was before the inhibitor came. Further bonds, cross-links and reactions of a molecule's leftover ligands are left out, and only a few sorts of loss were searched. A form that has given off a by-product is assumed not to return, though on a hydroxylated oxide it might, by taking a neighbouring OH's proton.", "the_inhibitor's_fate": {"Cu(111)": {"note": "These leave out a possible way of decomposing, which wasn't searched.", "r²SCAN+rVV10": ["stays", "stays", "stays but may not fill its layer"], "rev-vdW-DF2": ["stays but may not fill its layer", "stays but may not fill its layer", "stays but may not fill its layer"], "optB88-vdW": ["stays but may not fill its layer", "stays but may not fill its layer", "stays but may not fill its layer"]}, "HfO₂": {"r²SCAN+rVV10": ["stays", "stays", "stays"], "rev-vdW-DF2": ["stays", "stays", "is thinned by heat"], "optB88-vdW": ["stays", "stays", "stays"], "HSE06-D3(BJ)": ["stays", "stays", "stays"], "ωB97M-V": ["stays", "stays", "stays"]}}, "log10_of_the_precursor's_uptake_on_Cu(111)_over_that_on_HfO₂": {"without the inhibitor": {"r²SCAN+rVV10": ["-3.0 to 0.0", "-5.5 to 0.0", "-7.2 to 0.0"], "rev-vdW-DF2": ["-8.8 to 0.0", "-10.2 to 0.0", "-11.1 to -0.1"], "optB88-vdW": ["-8.1 to 0.0", "-9.6 to 0.0", "-10.6 to 0.0"], "spread": [5.8, 4.7, 3.9]}}, "at_250_C": {"the inhibitor": "By r²SCAN+rVV10, on Cu(111) the inhibitor stays, and on HfO₂ it stays. On Cu(111) the layer's form lasts only if the H that it loses is carried off. On Cu(111) H₂O removes a better-held molecule of the layer in very roughly 10^2 s (C₄H₇O₂* + H₂O → nPrCOOH + OH*, +0.9 eV). What that leaves can differ from the calculated gap. On Cu(111) the layer may decompose far sooner than calculated, by a scission that wasn't searched. On HfO₂ no rate is given for the layer's loss by H₂O. The film's own surface is like HfO₂, so in this model further doses of the inhibitor would fare on the film as they do there.", "without the inhibitor": "By r²SCAN+rVV10, on Cu(111) the precursor is taken up by reacting (HfCl₄ → HfCl₃* + Cl*), at about 10^-1 s⁻¹, or at about 10^4 s⁻¹ if that product, which can fall back, is used up at once. On HfO₂ the precursor binds by 2.8 eV and stays, and is assumed to be taken up at every collision, which is an upper limit, as any barrier on its way in is left out. Its calculated uptake is left undecided between the two by all 3 methods."}}, "run_times": {"about": "Measured hours of all the calculations that this pair draws on, most of which other records share. A card is a GPU.", "programs": ["dft", "dft", "PET-MAD-S 1.6.0", "dft-python", "simple-dftd3 1.7"], "r²SCAN+rVV10": {"core_hours": 1793.59}, "rev-vdW-DF2": {"core_hours": 286.88}, "optB88-vdW": {"core_hours": 405.34}, "HSE06-D3(BJ)": {"core_hours": 214.62, "card_hours": 0.07}, "ωB97M-V": {"core_hours": 706.11, "card_hours": 0.19}, "searches, and other runs": {"core_hours": 1304.97, "card_hours": 0.34}}}